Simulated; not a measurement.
{"formula": "C10H6Cl2O2", "space_group": "P2_12_12_1", "property": "Bader charges", "method": {"name": "r²SCAN+rVV10, with Bader's analysis of the density", "program": "our DFT code", "known_error": "In our tests on over 100 crystals, our DFT code's and VASP's mean charges of an element differed by 0.01 e in the median, and by about 0.3 e at most, in perchlorates, where our DFT code's match a calculation with all the electrons."}, "notes": ["Sites are numbered by element in the order of the structure's list, and are given only where an element's atoms differ by 0.05 e or more.", "A Bader charge is not an oxidation state: in a salt it's usually smaller, and in an alloy it also counts how the atoms share the space.", "Our own script averages the atoms' charges, and gives any maximum of the density on a bond between two like atoms of a non-metal or metalloid to those atoms.", "The remaining notes are on the crystal's structure and ground state.", "In a crystal of molecules, the gap in r²SCAN+rVV10 was typically 35 to 45% narrower than by G₀W₀ in our tests."], "values": {"mean_charges_e": {"C": 0.13, "H": 0.25, "O": -1.19, "Cl": -0.24}, "charges_of_unlike_sites_e": {"C1": 0.62, "C2": 0.09, "C3": -0.02, "C4": 0.02, "C5": -0.06, "C6": -0.04, "C7": 0.09, "C8": 0.62, "C9": 0.03, "C10": -0.03, "H1": 0.65, "H2": 0.06, "H3": 0.07, "H4": 0.07, "H5": 0.61, "H6": 0.07}, "mean_basin_volumes_Å3": {"C": 9.7, "H": 4.9, "O": 15.3, "Cl": 27.6}}, "structure": {"cell": {"a": 4.942, "b": 11.243, "c": 15.328}, "sites": [["C", "4a", 0.0273, 0.2419, 0.1842], ["C", "4a", 0.0422, 0.2561, 0.2731], ["C", "4a", 0.0669, 0.5721, 0.9388], ["C", "4a", 0.0874, 0.6021, 0.7569], ["C", "4a", 0.1051, 0.0256, 0.7045], ["C", "4a", 0.1162, 0.0114, 0.6154], ["C", "4a", 0.1063, 0.619, 0.6655], ["C", "4a", 0.2066, 0.3054, 0.129], ["C", "4a", 0.2303, 0.3342, 0.3126], ["C", "4a", 0.245, 0.3519, 0.4036], ["H", "4a", 0.0274, 0.2484, 0.0254], ["H", "4a", 0.0611, 0.5583, 1.0087], ["H", "4a", 0.1041, 0.305, 0.4455], ["H", "4a", 0.2476, 0.9796, 0.7463], ["H", "4a", 0.2331, 0.3704, 0.817], ["H", "4a", 0.2681, 0.9538, 0.5871], ["O", "4a", 0.1471, 0.6701, 0.3578], ["O", "4a", 0.1939, 0.2898, 0.0418], ["Cl", "4a", 0.1068, 0.0425, 0.9044], ["Cl", "4a", 0.1809, 0.6734, 0.1646]], "relaxed_in": "r²SCAN+rVV10", "starting_structure": "a measured one from the Crystallography Open Database"}, "ground_state": {"method": "r²SCAN+rVV10", "program": "our DFT code", "energy_above_hull_meV_per_atom": 251, "magnetic_order": "none"}, "notes_on_the_results": {"notes": ["The remaining notes are on the crystal's structure and ground state.", "Its volume ends 6% smaller than in the measured structure from which it began. The calculation leaves out thermal and zero-point expansion."]}, "run_times": {"this_property": ["Our DFT code, r²SCAN+rVV10 single point with Bader charges (80 atoms, 48 k-points): 80 s on 16 vCPUs (Intel Xeon)."]}}